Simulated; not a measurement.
{"formula": "C16H14F2O3S", "space_group": "P1", "property": "effective masses", "method": {"name": "r²SCAN+rVV10 without spin–orbit coupling or phonons, as the bare bands' conductivity masses, averaged over each edge's carriers at 300 K", "program": "The DFT code and BoltzTraP2 26.3.1"}, "notes": ["A carrier's mass is the harmonic mean over directions.", "The distance to the next band is the least at one k-point, among the states within 0.1 eV of the edge.", "A density-of-states mass gives the effective density of states at 300 K, and can lie under the conductivity mass where a band isn't parabolic.", "Values are capped at 50 mₑ. A heavier mass is only rough, and the interpolation's noise can make it far too light.", "Coordinates of k are in the reciprocal axes of the conventional cell.", "The remaining notes are on the crystal's structure and ground state.", "In a crystal of molecules, the gap in r²SCAN+rVV10 was typically 35 to 45% narrower than by G₀W₀ in our tests."], "caution": "Some of these results are doubtful; see the notes after them.", "structure": {"cell": {"a": 7.841, "b": 8.449, "c": 11.109, "alpha": 90.04, "beta": 81.22, "gamma": 69.42}, "sites": [["C", "1a", 0, 0, 0], ["C", "1a", 0.0005, 0.0331, 0.1341], ["C", "1a", 0.0233, 0.9012, 0.7531], ["C", "1a", 0.0319, 0.7106, 0.4165], ["C", "1a", 0.0703, 0.8303, 0.958], ["C", "1a", 0.0569, 0.5108, 0.6106], ["C", "1a", 0.0864, 0.7807, 0.8362], ["C", "1a", 0.2047, 0.618, 0.4454], ["C", "1a", 0.2187, 0.5157, 0.5435], ["C", "1a", 0.2188, 0.0676, 0.4785], ["C", "1a", 0.3163, 0.8855, 0.1535], ["C", "1a", 0.3205, 0.413, 0.0924], ["C", "1a", 0.3384, 0.3219, 0.1964], ["C", "1a", 0.4407, 0.1501, 0.8134], ["C", "1a", 0.4457, 0.1029, 0.6925], ["C", "1a", 0.479, 0.4222, 0.024], ["C", "1a", 0.51, 0.2463, 0.2325], ["C", "1a", 0.5098, 0.8842, 0.5213], ["C", "1a", 0.5162, 0.0298, 0.8939], ["C", "1a", 0.5212, 0.9344, 0.6497], ["C", "1a", 0.5951, 0.8623, 0.85], ["C", "1a", 0.5971, 0.8115, 0.7306], ["C", "1a", 0.6528, 0.343, 0.0548], ["C", "1a", 0.6685, 0.2569, 0.163], ["C", "1a", 0.6931, 0.8012, 0.4348], ["C", "1a", 0.77, 0.275, 0.4171], ["C", "1a", 0.7631, 0.6694, 0.2339], ["C", "1a", 0.8531, 0.1881, 0.2067], ["C", "1a", 0.869, 0.7034, 0.4829], ["C", "1a", 0.8827, 0.6016, 0.5836], ["C", "1a", 0.9394, 0.1228, 0.9154], ["C", "1a", 0.9481, 0.0694, 0.7954], ["H", "1a", 0.021, 0.795, 0.3423], ["H", "1a", 0.0281, 0.8677, 0.6581], ["H", "1a", 0.1128, 0.7344, 0.023], ["H", "1a", 0.1458, 0.6475, 0.8073], ["H", "1a", 0.1635, 0.1702, 0.4199], ["H", "1a", 0.1577, 0.1101, 0.5735], ["H", "1a", 0.1821, 0.96, 0.4528], ["H", "1a", 0.189, 0.4669, 0.0613], ["H", "1a", 0.2168, 0.3082, 0.249], ["H", "1a", 0.2746, 0.8002, 0.2161], ["H", "1a", 0.3292, 0.6273, 0.393], ["H", "1a", 0.3504, 0.4486, 0.5713], ["H", "1a", 0.3638, 0.8223, 0.0621], ["H", "1a", 0.3755, 0.2822, 0.8446], ["H", "1a", 0.3876, 0.1973, 0.6302], ["H", "1a", 0.4291, 0.9121, 0.1848], ["H", "1a", 0.4394, 0.7924, 0.5276], ["H", "1a", 0.5205, 0.1785, 0.3153], ["H", "1a", 0.5141, 0.0631, 0.9884], ["H", "1a", 0.6348, 0.3657, 0.406], ["H", "1a", 0.7069, 0.6028, 0.176], ["H", "1a", 0.7199, 0.9056, 0.3864], ["H", "1a", 0.7594, 0.2221, 0.5061], ["H", "1a", 0.7583, 0.7897, 0.1942], ["H", "1a", 0.866, 0.3439, 0.4119], ["H", "1a", 0.9119, 0.2885, 0.2014], ["H", "1a", 0.9075, 0.5909, 0.236], ["H", "1a", 0.9822, 0.9231, 0.1793], ["O", "1a", 0.1712, 0.0432, 0.1551], ["O", "1a", 0.4128, 0.0256, 0.4586], ["O", "1a", 0.5603, 0.5497, 0.6176], ["O", "1a", 0.6523, 0.6969, 0.3503], ["O", "1a", 0.8351, 0.1372, 0.3281], ["O", "1a", 0.9756, 0.3929, 0.0183], ["S", "1a", 0.6892, 0.5885, 0.6885], ["S", "1a", 0.8484, 0.3484, 0.9491], ["F", "1a", 0.071, 0.4174, 0.7095], ["F", "1a", 0.4627, 0.5075, 0.921], ["F", "1a", 0.6737, 0.7445, 0.9263], ["F", "1a", 0.877, 0.1859, 0.7164]], "relaxed_in": "r²SCAN+rVV10", "starting_structure": "a measured one from the Crystallography Open Database"}, "values": {"electron_mass_mₑ": 2.6, "electron_masses_by_direction_mₑ": {"at 21° from [1−1−1]": 1.3, "at 13° from [111]": 2.9, "at 18° from [01−1]": 32}, "electron_density_of_states_mass_mₑ": 3.5, "effective_density_of_conduction_states_at_300_K_per_cm3": 1.7e+20, "conduction_bottom_at": "zone-boundary point k = (0, 0.5, −0.5)", "distance_to_the_next_conduction_band_eV": 0.17, "hole_mass_mₑ": "over 50", "hole_masses_by_direction_mₑ": {"at 16° from [10−1]": 43, "at 21° from the normal to the bc plane": 49, "at 24° from b": "over 50"}, "hole_density_of_states_mass_mₑ": 12, "effective_density_of_valence_states_at_300_K_per_cm3": 9.8e+20, "valence_top_at": "zone-boundary point k = (0, 0.5, 0)", "distance_to_the_next_valence_band_eV": 0.3}, "ground_state": {"method": "r²SCAN+rVV10", "program": "dft", "energy_above_hull_meV_per_atom": 297, "magnetic_order": "none"}, "notes_on_the_results": {"notes": ["Holes, whose edge lies at the zone-boundary point k = (0, 0.5, 0): 42.6 mₑ at 16° from [10−1], 49.4 at 21° from the normal to the bc plane and 120 at 24° from b, with a harmonic mean of 58. Their density-of-states mass, with all bands and valleys, is 11.5 mₑ. At the edge's own wavevector, the next band lies 0.36 eV lower. Among the states within 0.1 eV of the edge, that vertical distance falls to about 0.30 eV.", "The remaining notes are on the crystal's structure and ground state.", "Its volume ends 6% smaller than in the measured structure from which it began. The calculation leaves out thermal and zero-point expansion."], "on_the_method": {"known_error": "We have no test on crystals of molecules or on bands as narrow as its holes', whose masses depend strongly on the functional, and whose real carriers often hop as small polarons."}}, "run_times": {"this_property": ["r²SCAN+rVV10 single point with band energies, 5 runs (72 atoms, 18 k-points): from 29 s (bands at 42 k-points) to 3.9 min (bands at 291 k-points) on 16 vCPUs, summing to 12 min.", "BoltzTraP2, band interpolation and Boltzmann transport (72 atoms, 4 bands, 565 irreducible k-points): 4 s on 4 vCPUs (AMD EPYC).", "Together these used 3.2 vCPU-hours."]}}